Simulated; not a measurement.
{"reaction": "OsCp2 + NH3 → OsCp(NH2) + CpH", "what": "Exchange of Cp in bis(cyclopentadienyl)osmium with NH3, in the gas", "ligands": {"Cp": "cyclopentadienyl", "NH2": "amido"}, "about": "Each species is calculated as one uncharged molecule in vacuum, in its lowest form found, whatever its form in a real solid, liquid or vapour. Molecules are chosen to fill series, and some have never been made.", "series": ["Exchange of Cp in MCp2 with NH3, in the gas", "Exchange of Cp in OsCp2 with a co-reactant, in the gas"], "method": {"program": "The DFT code, in Gaussian basis sets, with all electrons and scalar relativity (X2C).", "structures": "Shapes, conformers and spins were searched with the learned potential OrbMol-v2. The lowest few of each spin were then relaxed in PBE0-D3(BJ), which also gave the harmonic vibrations. That used x2c-TZVPPall on C and H, and the energies' basis on other atoms.", "energies": "Single points on those structures, each with a search for lower electronic states, in x2c-TZVPPall (quadruple zeta from K on) with added diffuse functions, and with no counterpoise correction. Open shells are unrestricted, and so is a singlet where that lowers it. Each species has the spin that is lowest in ωB97M-V, which is the main method. ωB97M(2) is a double hybrid. Its second-order term can fail badly for a partly filled d shell, above all in the first row.", "CCSD(T)": "On restricted Hartree–Fock orbitals, in x2c-TZVPPall, plus MP2's change on going to x2c-QZVPPall with added diffuse functions. Hf to Hg instead have cc-pwCVTZ-PP and cc-pwCVQZ-PP, with core potentials. The valence is correlated, with any shells just under it, and the rest is frozen. It isn't extrapolated to a complete basis.", "thermal_terms": "An ideal gas at 1 bar, of rigid rotors with PBE0-D3(BJ)'s unscaled harmonic vibrations. The entropy of modes under about 100 cm⁻¹ is damped by Grimme's formula. Only one conformer counts, so entropies and free energies of floppy molecules are rough. All the methods share these terms, and the spin–orbit shift.", "charges_and_bond_orders": "Intrinsic charges and spin populations come from the DFT code's own form of intrinsic atomic orbitals, and bond orders are Wiberg–Mayer indices in similar orbitals.", "spin_orbit_coupling": "Its shift is that of self-consistent two-component PBE0, in a triple-zeta basis with spin–orbit core potentials on heavy atoms. A light degenerate radical has its first-order lowering instead, and a free F, Cl or Br atom has its hydride's shift plus that lowering (an atom's from the DFT code's built-in PBE atom)."}, "check_against_measurements": "This reaction counts as unchecked, as the check had too few cases like it. On 30 measured exchange enthalpies (nearly all the mean, per ligand, of replacing all of a centre's halides, methyls or hydrides with HF or water), ωB97M-V is off by a mean of 5 kJ/mol (11%), and passes the marks that were set beforehand.", "check_of_the_search": "Of 139 random reactions that were searched again, with 2.5 times the effort and other random starts, 0 of 263 species and 2 of 32 saddles came out over 4 kJ/mol lower. The largest fall in a barrier was 41 kJ/mol (13%). The reaction enthalpies moved by a mean of 0.1 kJ/mol (0.04%). That leaves out 1 whose repeat hadn't ended.", "products_less_reactants": {"enthalpy_at_298_K_kJ_per_mol": {"ωB97M-V": 301.2, "PBE0-D3(BJ)": 297.4, "r²SCAN-D4": 279.0, "ωB97M(2)": 319.7, "CCSD(T)": 294.8}, "agreement": "The 5 values agree on its sign. They span 41 kJ/mol, or 14% of ωB97M-V's.", "its_parts_kJ_per_mol": {"ωB97M-V electronic energy": 310.1, "spin–orbit shift": -2.7, "PBE0-D3(BJ) zero-point energy": -5.8, "heating to 298 K": -0.3}, "PBE0-D3(BJ)_entropy_at_298_K_J_per_mol_K": 75, "ωB97M-V_Gibbs_energy_at_1_bar_kJ_per_mol": {"298 K": 279, "500 K": 264, "700 K": 249}, "D3(BJ)_dispersion's_part_of_PBE0's_value_kJ_per_mol": 11.3}, "barrier": {"path": "One step, in the reactant's spin, in which one molecule of the co-reactant binds to the centre, and passes a hydrogen to the leaving ligand's donor atom. No other mechanism was searched, and one may be faster. Any complex of the two reactants isn't calculated here. Where a Lewis acid meets a base such as NH3 or H2O, the barrier from their complex can be higher by 100 kJ/mol or more.", "search": "It's the lowest found in 24 tries with the learned potential OrbMol-v2, refined in PBE0-D3(BJ). Only the potential's own saddle, which lies close by, was followed downhill to both sides.", "check_against_measurements": "This kind of step is unchecked, as the check had no such case. A check on 9 measured activation energies (of β-hydride elimination from alkyls of B, Al and Ga, and of the decay of SiH4, Si2H6 and GeH4) missed its marks, as only 5 gave a saddle in PBE0. With ωB97M-V added for such saddles, 9 of the same cases give one, and ωB97M-V is off by a mean of 10 kJ/mol (6.3%), and most on Si2H6, whose saddle lies under its products. Its changes between like molecules are 83% off, and too few are clear for a verdict.", "notes": ["In enthalpy the saddle lies below the separate products, so parting those takes more than this barrier."], "from_the_separate_reactants_to_the_saddle_without_tunnelling": {"enthalpy_at_298_K_kJ_per_mol": {"ωB97M-V": 230.0, "PBE0-D3(BJ)": 202.6, "r²SCAN-D4": 180.5, "ωB97M(2)": 225.7, "CCSD(T)": 219.2}, "agreement": "The 5 values agree on its sign. They span 49 kJ/mol, or 22% of ωB97M-V's.", "its_parts_kJ_per_mol": {"ωB97M-V electronic energy": 242.4, "spin–orbit shift": -2.3, "PBE0-D3(BJ) zero-point energy": -5.4, "heating to 298 K": -4.7}, "PBE0-D3(BJ)_entropy_at_298_K_J_per_mol_K": -131, "ωB97M-V_Gibbs_energy_at_1_bar_kJ_per_mol": {"298 K": 269, "500 K": 296, "700 K": 323}, "D3(BJ)_dispersion's_part_of_PBE0's_value_kJ_per_mol": -14.1}, "saddle_in_PBE0-D3(BJ)": {"imaginary_wavenumber_cm⁻¹": 1093, "breaking": [{"bond": "N–H", "length_Å": 1.43, "order": 0.34}, {"bond": "Os–C", "length_Å": 2.966, "order": 0.05}], "forming": [{"bond": "C–H", "length_Å": 1.282, "order": 0.52}, {"bond": "Os–N", "length_Å": 2.058, "order": 0.61}], "moving_hydrogen's_intrinsic_charge_e": 0.23, "centre's_intrinsic_charge_e": 0.75, "atoms_Å": "Os 0.000 0.000 0.000; C 0.757 -1.647 -1.084; C 0.538 -0.607 -2.035; C 1.365 0.500 -1.676; C 2.123 0.142 -0.540; C 1.740 -1.183 -0.133; H 0.301 -2.625 -1.088; H -0.147 -0.636 -2.868; H 1.403 1.451 -2.184; H 2.825 0.783 -0.030; H 2.179 -1.766 0.661; C -2.275 0.608 1.802; C -1.896 -0.622 1.043; C -2.031 -0.372 -0.364; C -2.218 1.057 -0.473; C -2.474 1.587 0.778; H -2.915 0.571 2.680; H -1.944 -1.611 1.477; H -2.251 -1.087 -1.145; H -2.267 1.604 -1.404; H -2.684 2.633 0.966; N 0.269 0.870 1.846; H -1.115 1.001 2.181; H 0.569 0.207 2.550; H 0.906 1.658 1.885"}}, "rates": {"method": "Transition-state theory for this one path, with no tunnelling or recrossing, for a free precursor molecule in 100 Pa of the co-reactant. It's capped where the step or its reverse would outrun the collisions of hard spheres 5 Å across. Where the two bind by over about 90 kJ/mol, most of the precursor can be held as their complex, and reacts more slowly than this. It's the forward rate alone, in the high-pressure limit, so a small molecule at a reactor's pressure can be far slower, and a surface far faster. The rates aren't checked against measurements, and an error of 10 kJ/mol changes one 8-fold at 300 °C. The methods share their entropies, whose error can be tenfold too, and isn't in the spread.", "200 °C": {"log10_of_the_rate_per_s": {"ωB97M-V": -22.6, "PBE0-D3(BJ)": -22.2, "r²SCAN-D4": -20.2, "ωB97M(2)": -24.7, "CCSD(T)": -21.9}, "spread_across_methods_in_powers_of_ten": 4.5, "in_ωB97M-V": {"set_by": "the products' parting", "ΔH_kJ_per_mol": 301, "log10_of_the_prefactor_of_exp(−ΔH/RT)_per_s": 10.6}}, "300 °C": {"log10_of_the_rate_per_s": {"ωB97M-V": -17.8, "PBE0-D3(BJ)": -16.5, "r²SCAN-D4": -14.8, "ωB97M(2)": -18.5, "CCSD(T)": -16.8}, "spread_across_methods_in_powers_of_ten": 3.7, "in_ωB97M-V": {"set_by": "the saddle", "ΔH_kJ_per_mol": 231, "log10_of_the_prefactor_of_exp(−ΔH/RT)_per_s": 3.2}}, "400 °C": {"log10_of_the_rate_per_s": {"ωB97M-V": -14.6, "PBE0-D3(BJ)": -12.5, "r²SCAN-D4": -11.1, "ωB97M(2)": -14.3, "CCSD(T)": -13.8}, "spread_across_methods_in_powers_of_ten": 3.6, "in_ωB97M-V": {"set_by": "the saddle", "ΔH_kJ_per_mol": 232, "log10_of_the_prefactor_of_exp(−ΔH/RT)_per_s": 3.3}}}, "species": [{"species": "OsCp2", "name": "bis(cyclopentadienyl)osmium", "formula": "C10H10Os", "spin": "singlet", "spins_tried": ["singlet", "triplet", "quintet"], "starts_relaxed": {"by the learned potential": 46, "by DFT, until clearly higher": 3}, "in_PBE0-D3(BJ)": {"bonds_to_the_centre": [{"ligand": "Cp", "count": 2, "binds": "by 5 of its 5 possible donor atoms", "distances_Å": {"Os–C": [2.174, 2.174, 2.174, 2.174, 2.174]}, "sum_of_those_bonds'_orders": 1.9, "ligand's_intrinsic_charge_e": -0.31}], "angles_degrees": {"Cp–Os–Cp": [180]}, "centre's_charge_e": {"intrinsic": 0.61, "Bader": 0.72}, "dipole_moment_D": 0.0, "highest_filled_level_eV": -5.81, "orbital_gap_eV": 5.66, "zero_point_energy_kJ_per_mol": 445.9, "entropy_at_298_K_J_per_mol_K": 366, "strongest_harmonic_infrared_bands_[cm⁻¹,km/mol]": [[450, 34], [845, 55], [1024, 33], [1138, 36], [3263, 25]], "atoms_Å": "Os 0.000 0.000 0.000; C 1.322 -1.629 -0.571; C 1.160 -0.745 -1.681; C 1.658 0.538 -1.300; C 2.127 0.447 0.045; C 1.920 -0.892 0.496; H 1.053 -2.673 -0.547; H 0.748 -1.005 -2.642; H 1.687 1.416 -1.924; H 2.573 1.246 0.616; H 2.182 -1.282 1.466; C -1.357 0.014 1.698; C -1.955 -0.716 0.626; C -2.113 0.174 -0.479; C -1.614 1.454 -0.091; C -1.147 1.355 1.255; H -1.120 -0.374 2.675; H -2.248 -1.753 0.652; H -2.547 -0.074 -1.435; H -1.605 2.342 -0.702; H -0.723 2.156 1.839"}}, {"species": "NH3", "name": "ammonia", "formula": "H3N", "smiles": "N", "spin": "singlet"}, {"species": "OsCp(NH2)", "name": "amido(cyclopentadienyl)osmium", "formula": "C5H7NOs", "spin": "singlet", "spins_tried": ["singlet", "triplet", "quintet"], "starts_relaxed": {"by the learned potential": 46, "by DFT, until clearly higher": 4}, "in_PBE0-D3(BJ)": {"bonds_to_the_centre": [{"ligand": "Cp", "count": 1, "binds": "by 5 of its 5 possible donor atoms", "distances_Å": {"Os–C": [2.086, 2.086, 2.156, 2.156, 2.186]}, "sum_of_those_bonds'_orders": 2.58, "ligand's_intrinsic_charge_e": -0.17}, {"ligand": "NH2", "count": 1, "distances_Å": {"Os–N": 1.889}, "bond_order": 0.98, "relaxed_force_constant_N_per_m": 364, "ligand's_intrinsic_charge_e": -0.32}], "angles_degrees": {"Cp–Os–N": [164]}, "centre's_charge_e": {"intrinsic": 0.5, "Bader": 0.74}, "dipole_moment_D": 0.43, "highest_filled_level_eV": -5.42, "orbital_gap_eV": 4.08, "zero_point_energy_kJ_per_mol": 286.9, "entropy_at_298_K_J_per_mol_K": 361, "strongest_harmonic_infrared_bands_[cm⁻¹,km/mol]": [[270, 49], [539, 59], [727, 71], [1543, 33], [3642, 34]], "atoms_Å": "Os 0.000 0.000 0.000; C 1.752 -1.199 -0.371; C 1.947 -0.509 0.854; C 0.909 -0.863 1.755; C 0.042 -1.782 1.084; C 0.568 -1.992 -0.242; H 2.369 -1.117 -1.252; H 2.716 0.224 1.043; H 0.779 -0.482 2.755; H -0.836 -2.248 1.502; H 0.154 -2.644 -0.996; N -1.456 0.954 -0.733; H -1.283 1.956 -0.814; H -2.381 0.751 -1.077"}}, {"species": "CpH", "name": "cyclopentadiene", "formula": "C5H6", "smiles": "C1=CCC=C1", "spin": "singlet"}], "run_times": ["search over shapes, conformers and spins, with the learned potential OrbMol-v2, 4 runs (4 to 21 atoms): 11 to 241 s each on 4 vCPUs (AMD EPYC, Intel Xeon).", "PBE0-D3(BJ) relaxations and vibrations, in the DFT code (21 atoms): 603 s on 16 vCPUs (AMD EPYC).", "single points in four functionals, with PBE0's charges and bond orders, in the DFT code, 2 runs (21 to 25 atoms): 162 to 1,461 s each on 16 vCPUs (AMD EPYC, Intel Xeon).", "PBE0-D3(BJ) relaxations and vibrations, in the DFT code, 2 runs (4 to 11 atoms): 7 to 23 s each on 4 vCPUs (AMD EPYC).", "single points in four functionals, with PBE0's charges and bond orders, in the DFT code, 2 runs (4 to 11 atoms): 15 to 40 s each on 4 vCPUs (AMD EPYC).", "PBE0-D3(BJ) relaxations and vibrations, in the DFT code (14 atoms): 730 s on 8 vCPUs (AMD EPYC).", "single points in four functionals, with PBE0's charges and bond orders, in the DFT code (14 atoms): 619 s on 8 vCPUs (AMD EPYC).", "PBE0 single points without and with spin–orbit coupling, in the DFT code, 2 runs (21 to 25 atoms): 28 to 54 s each on 8 vCPUs (AMD EPYC).", "CCSD(T) in a triple-zeta basis, and MP2 in a quadruple-zeta one, in the DFT code, 2 runs (21 to 25 atoms): 30 to 49 s each on one H200.", "PBE0 single points without and with spin–orbit coupling, in the DFT code, 3 runs (4 to 14 atoms): 3 to 38 s each on 4 vCPUs (AMD EPYC).", "CCSD(T) in a triple-zeta basis, and MP2 in a quadruple-zeta one, in the DFT code (4 atoms): 3 s on 4 vCPUs (AMD EPYC).", "CCSD(T) in a triple-zeta basis, and MP2 in a quadruple-zeta one, in the DFT code (14 atoms): 304 s on 16 vCPUs (AMD EPYC).", "CCSD(T) in a triple-zeta basis, and MP2 in a quadruple-zeta one, in the DFT code (11 atoms): 24 s on 8 vCPUs (AMD EPYC).", "search for the saddle point, with the learned potential OrbMol-v2 (25 atoms): 1,020 s on 4 vCPUs (AMD EPYC).", "PBE0-D3(BJ) saddle search and vibrations, in the DFT code (25 atoms): 441 s on 16 vCPUs (AMD EPYC)."]}